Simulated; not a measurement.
{"formula": "ZnAlON", "space_group": "Pca2_1", "property": "electronic permittivity and Born charges", "method": {"name": "HSE06 perturbation theory, with the ions held, on the structure from r²SCAN", "program": "dft", "known_error": "In our tests of HSE06 on 19 crystals without moments, the electronic permittivity was typically 2% from the measured one, and at worst 35% too low."}, "notes": ["Those differ slightly, which adds to the error of any difference between the runs, and can by itself fail a check.", "The indices and the reflectance, at normal incidence, hold well below the gap and above the vibrations, and the polarisability is by Clausius and Mossotti's relation. A single permittivity is a mean over directions, and the single index and the reflectance follow from the mean electronic permittivity. The principal indices are listed lowest first, and the birefringence is their spread.", "Tensors have x along a and y in the plane of a and b, and a Born tensor is that of the atom at its site's listed position, with a row for each direction of the field.", "The structure's stability wasn't tested in HSE06.", "The remaining notes are on the crystal's structure and ground state.", "The gap in r²SCAN is typically 20 to 30% too narrow, by our tests."], "caution": "Some of these results are doubtful; see the notes after them.", "values": {"electronic_permittivity": 3.91, "refractive_index": 1.98, "principal_refractive_indices": [1.969, 1.971, 1.99], "birefringence": 0.021, "reflectance_below_the_gap": 0.108, "electronic_polarisability_Å3_per_formula_unit": 5.18, "electronic_permittivity_tensor": [[3.88, 0, 0], [0, 3.88, 0], [0, 0, 3.96]], "born_charges_e": [{"site": "Zn", "mean": 2.07, "tensor": [[1.99, 0.02, 0.02], [-0.01, 2.16, -0.01], [-0.03, 0.04, 2.05]]}, {"site": "Al", "mean": 2.54, "tensor": [[2.58, 0, -0.08], [0.07, 2.34, 0.04], [0.03, -0.07, 2.69]]}, {"site": "O", "mean": -2.22, "tensor": [[-2.11, 0.08, 0.01], [0.06, -2.42, -0.01], [0.02, -0.02, -2.14]]}, {"site": "N", "mean": -2.38, "tensor": [[-2.46, -0.11, -0.04], [-0.11, -2.08, 0.04], [-0.02, 0.05, -2.6]]}]}, "structure": {"cell": {"a": 5.477, "b": 6.311, "c": 5.097}, "sites": [["Zn", "4a", 0.0759, 0.1397, 0], ["Al", "4a", 0.0864, 0.6173, 0.0008], ["O", "4a", 0.0664, 0.1388, 0.4019], ["N", "4a", 0.0964, 0.6099, 0.3679]], "relaxed_in": "r²SCAN", "starting_structure": "a calculated one from the Open Quantum Materials Database"}, "ground_state": {"method": "r²SCAN", "program": "dft", "energy_above_hull_meV_per_atom": 9, "magnetic_order": "none"}, "notes_on_the_results": {"notes": ["The field's k-mesh was a little too coarse. So HSE06's response is corrected by two thirds of the change that r²SCAN shows from that mesh to a converged one, since HSE06's electronic permittivity changed by about that share in our tests. Uncorrected, the mean electronic permittivity is 3.89.", "The remaining notes are on the crystal's structure and ground state.", "The crystal lies 9 meV per atom above another structure of this formula, one from OQMD in space group Pmc2_1."]}, "run_times": {"this_property": ["HSE06 single point (16 atoms, 36 k-points): 19 s on 16 vCPUs (AMD EPYC).", "HSE06 DFPT permittivity and Born charges with their ground state (16 atoms, 36 k-points): 11 min on 16 vCPUs (AMD EPYC).", "r²SCAN DFPT permittivity and Born charges with their ground state (16 atoms, 36 k-points): 33 s on 16 vCPUs (AMD EPYC).", "r²SCAN DFPT permittivity and Born charges with their ground state (16 atoms, 96 k-points, further k-points of its own for the field's response): 17 s on 16 vCPUs (AMD EPYC).", "Together these used 3.3 vCPU-hours."]}}